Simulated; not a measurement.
{"material": "amorphous AlLaO₃ on Si", "family": "amorphous insulators on silicon, germanium and other cubic channels", "design": {"channel": "Si", "host": "Al", "guest": "La", "share": 0.5, "nitrogen": 0}, "what": "one cell of amorphous AlLaO₃", "formula": "Al21La21O63", "method": "Quenched from the melt with the learned potential PET-MAD, which also gave the vibrations, and relaxed with its cell in r²SCAN (our DFT code). The gap with vibrations is from one snapshot, so its difference from the gap at rest is noisy. A gap is at Γ. It passes over one filled level for every 20 anions, and up to as many empty ones that are spread over fewer than ten atoms. The optical permittivity is from r²SCAN in VASP.", "check_against_measurements": {"summary": "This method failed its check, against internal photoemission from one group on 12 channels and photoemission from seven groups on silicon. Between channels, a change in the insulator's conduction edge over the channel's valence edge was 0.68 eV off (root mean square), where 0.5 was allowed and predicting no change gives 0.70. A change of insulator was 0.69 eV off for electrons, against 0.64, and 0.87 for holes, against 0.92. Without silica, both were about twice as far off as predicting no change. Against internal photoemission, the conduction edges of insulators other than silica lay 0.5 eV too low on silicon, on average, and 0.5 eV too high on germanium. Barriers for holes were 0.7 eV too high on average, and Al₂O₃'s and HfO₂'s on silicon 0.9 to 2.3 eV too high. Nine of the alloy channels weren't compared, SiGe among them. The channel's gap, which the barrier for electrons subtracts, is unchecked, as are the density, the permittivity and the bonds.", "properties": {}}, "caveats": ["By our own rule, a cell is partly crystallised if its cations' strongest Bragg peak is over half a perfect crystal's. Glassy ones have 0.15 to 0.4 of it, and some lie between.", "The hybrid's gaps of these glasses can miss those of real films by about 2 eV either way. Silica's is 9.9 eV against a measured 8.9 (Afanas'ev and Stesmans, 2000)."], "quench_ps": 13.8, "partly_crystallised": false, "density_g_cm3": 4.548, "optical_permittivity_zz": 3.309, "gap_ev": {"r2scan": 4.181, "hse06": 5.214, "dielectric_dependent_pbe0": 6.419, "dielectric_dependent_pbe0_with_vibrations": 6.128}, "cations": {"Al": {"anions_around": 4.0, "median_bond_angstrom": 1.769}, "La": {"anions_around": 6.381, "median_bond_angstrom": 2.48}}, "largest_force_left_ev_angstrom": 0.027, "structure_from_learned_potential": {"lattice_angstrom": [[11.769, 0.0, 0.0], [0.0, 11.769, 0.0], [0.0, 0.0, 11.769]], "sites_fractional": [["O", 0.5381, 0.4211, 0.8915], ["Al", 0.0869, 0.7463, 0.3027], ["La", 0.6273, 0.6845, 0.2011], ["La", 0.3375, 0.705, 0.0844], ["Al", 0.2653, 0.1292, 0.8641], ["Al", 0.8787, 0.2157, 0.0464], ["O", 0.0521, 0.9625, 0.1414], ["O", 0.5011, 0.3747, 0.1165], ["O", 0.5181, 0.6124, 0.025], ["O", 0.1519, 0.1579, 0.7669], ["O", 0.5312, 0.0507, 0.005], ["O", 0.0701, 0.6741, 0.434], ["La", 0.025, 0.8442, 0.5568], ["La", 0.6868, 0.7979, 0.6265], ["O", 0.2397, 0.1085, 0.3957], ["La", 0.2307, 0.0854, 0.5903], ["Al", 0.793, 0.8286, 0.3747], ["La", 0.4601, 0.3084, 0.7429], ["Al", 0.9013, 0.6322, 0.7273], ["Al", 0.7861, 0.7827, 0.9444], ["O", 0.0248, 0.9099, 0.7493], ["O", 0.3816, 0.6912, 0.5394], ["O", 0.5756, 0.0739, 0.4266], ["O", 0.5769, 0.957, 0.229], ["O", 0.3311, 0.2801, 0.5831], ["Al", 0.4629, 0.4744, 0.0129], ["La", 0.3278, 0.5666, 0.3689], ["O", 0.044, 0.041, 0.5297], ["O", 0.8391, 0.9112, 0.2571], ["La", 0.6445, 0.5959, 0.8673], ["O", 0.6432, 0.826, 0.4023], ["O", 0.0456, 0.6176, 0.6796], ["La", 0.731, 0.1092, 0.2772], ["O", 0.6824, 0.2518, 0.1597], ["O", 0.8992, 0.1704, 0.1881], ["La", 0.0291, 0.0914, 0.3155], ["O", 0.3136, 0.4872, 0.0135], ["Al", 0.5439, 0.9355, 0.3746], ["La", 0.4063, 0.2279, 0.3829], ["O", 0.7752, 0.1477, 0.9604], ["O", 0.8433, 0.1495, 0.6688], ["O", 0.476, 0.4854, 0.5043], ["O", 0.7119, 0.9598, 0.7381], ["La", 0.6039, 0.2271, 0.9791], ["Al", 0.6016, 0.4092, 0.4822], ["O", 0.3464, 0.2429, 0.9128], ["O", 0.3392, 0.0322, 0.7768], ["O", 0.4553, 0.6424, 0.2462], ["O", 0.1547, 0.1594, 0.1665], ["Al", 0.9189, 0.4265, 0.8929], ["La", 0.5303, 0.9555, 0.8333], ["O", 0.9883, 0.7319, 0.1873], ["O", 0.8622, 0.3671, 0.0188], ["O", 0.32, 0.3728, 0.2918], ["La", 0.1887, 0.5413, 0.8574], ["Al", 0.8306, 0.5857, 0.4658], ["O", 0.8392, 0.6643, 0.594], ["Al", 0.9347, 0.8695, 0.1444], ["La", 0.2636, 0.9524, 0.2712], ["O", 0.834, 0.7345, 0.8105], ["O", 0.9443, 0.4891, 0.4932], ["O", 0.1712, 0.3877, 0.7301], ["Al", 0.6208, 0.3771, 0.212], ["O", 0.2468, 0.7185, 0.9054], ["O", 0.4027, 0.8997, 0.4117], ["O", 0.5015, 0.8909, 0.6299], ["O", 0.8711, 0.8841, 0.0081], ["O", 0.196, 0.4918, 0.5144], ["O", 0.7041, 0.5008, 0.2008], ["O", 0.9953, 0.1482, 0.9762], ["Al", 0.0962, 0.0772, 0.056], ["La", 0.8937, 0.5478, 0.1341], ["Al", 0.0676, 0.5628, 0.5344], ["La", 0.8378, 0.3666, 0.6229], ["O", 0.9547, 0.3211, 0.7985], ["O", 0.3586, 0.4992, 0.6994], ["O", 0.2453, 0.8824, 0.6054], ["O", 0.8357, 0.5054, 0.7868], ["O", 0.6401, 0.7975, 0.9101], ["O", 0.6266, 0.31, 0.5959], ["O", 0.7785, 0.6613, 0.0375], ["O", 0.0132, 0.5251, 0.9523], ["O", 0.0222, 0.2626, 0.5881], ["Al", 0.3822, 0.8397, 0.5521], ["Al", 0.452, 0.5855, 0.6158], ["Al", 0.4753, 0.008, 0.1328], ["La", 0.1981, 0.8825, 0.8166], ["O", 0.0892, 0.8873, 0.3568], ["O", 0.8121, 0.6786, 0.35], ["O", 0.8557, 0.1548, 0.4344], ["O", 0.5715, 0.6323, 0.6904], ["O", 0.5838, 0.3379, 0.352], ["O", 0.2241, 0.7174, 0.2509], ["Al", 0.0747, 0.2771, 0.7281], ["Al", 0.2632, 0.4115, 0.6162], ["O", 0.5682, 0.1527, 0.7769], ["O", 0.7242, 0.4874, 0.4897], ["Al", 0.9401, 0.1406, 0.5564], ["La", 0.2959, 0.2876, 0.1166], ["La", 0.8842, 0.0322, 0.838], ["La", 0.6622, 0.1028, 0.6055], ["O", 0.4015, 0.1216, 0.2028], ["O", 0.3794, 0.8928, 0.1174], ["O", 0.8378, 0.8842, 0.5047], ["O", 0.203, 0.0347, 0.9617]]}, "structure_after_r2scan": {"lattice_angstrom": [[11.986, 0.1, -0.086], [0.1, 11.804, -0.058], [-0.086, -0.058, 11.593]], "sites_fractional": [["O", 0.5398, 0.4216, 0.8891], ["Al", 0.09, 0.746, 0.3006], ["La", 0.6255, 0.6796, 0.2052], ["La", 0.3406, 0.7022, 0.086], ["Al", 0.2722, 0.1358, 0.8644], ["Al", 0.8747, 0.2164, 0.0454], ["O", 0.0517, 0.967, 0.1371], ["O", 0.501, 0.3737, 0.1149], ["O", 0.5165, 0.6111, 0.025], ["O", 0.1601, 0.168, 0.7669], ["O", 0.5301, 0.0495, 0.0053], ["O", 0.0657, 0.6754, 0.4314], ["La", 0.0357, 0.845, 0.5589], ["La", 0.6875, 0.7947, 0.6288], ["O", 0.244, 0.1066, 0.3967], ["La", 0.2299, 0.0854, 0.591], ["Al", 0.7983, 0.8261, 0.3766], ["La", 0.4638, 0.3145, 0.7351], ["Al", 0.897, 0.6307, 0.728], ["Al", 0.7842, 0.7832, 0.9439], ["O", 0.0343, 0.9162, 0.7544], ["O", 0.3794, 0.6876, 0.5366], ["O", 0.574, 0.0731, 0.4303], ["O", 0.5738, 0.9537, 0.2291], ["O", 0.3276, 0.2819, 0.5817], ["Al", 0.4623, 0.4733, 0.0104], ["La", 0.3281, 0.563, 0.3677], ["O", 0.0449, 0.0425, 0.529], ["O", 0.8439, 0.9127, 0.2619], ["La", 0.6444, 0.5938, 0.8687], ["O", 0.6508, 0.8312, 0.4066], ["O", 0.0368, 0.6185, 0.6754], ["La", 0.7292, 0.1049, 0.2762], ["O", 0.6823, 0.2497, 0.1593], ["O", 0.8937, 0.1642, 0.1873], ["La", 0.0272, 0.0957, 0.3147], ["O", 0.3152, 0.4896, 0.0118], ["Al", 0.5452, 0.9345, 0.3771], ["La", 0.407, 0.2255, 0.3847], ["O", 0.7725, 0.1536, 0.9546], ["O", 0.8493, 0.1503, 0.6741], ["O", 0.4789, 0.4814, 0.5072], ["O", 0.7125, 0.962, 0.7347], ["La", 0.5993, 0.225, 0.9778], ["Al", 0.6034, 0.4068, 0.481], ["O", 0.3547, 0.2476, 0.9113], ["O", 0.3404, 0.0325, 0.7794], ["O", 0.4562, 0.6405, 0.2511], ["O", 0.1454, 0.1722, 0.1678], ["Al", 0.9214, 0.4279, 0.8996], ["La", 0.531, 0.9571, 0.8272], ["O", 0.9889, 0.7358, 0.1866], ["O", 0.8663, 0.3684, 0.0249], ["O", 0.3203, 0.3703, 0.2903], ["La", 0.1827, 0.544, 0.8608], ["Al", 0.8257, 0.5795, 0.4605], ["O", 0.8209, 0.6443, 0.5979], ["Al", 0.9362, 0.8739, 0.145], ["La", 0.2651, 0.9517, 0.2725], ["O", 0.8378, 0.7393, 0.8092], ["O", 0.9434, 0.4887, 0.4855], ["O", 0.1666, 0.395, 0.7265], ["Al", 0.6192, 0.3745, 0.2122], ["O", 0.2468, 0.7198, 0.9054], ["O", 0.4069, 0.8973, 0.412], ["O", 0.5008, 0.8797, 0.6329], ["O", 0.8654, 0.8857, 0.0101], ["O", 0.1917, 0.4925, 0.5095], ["O", 0.6999, 0.4976, 0.2008], ["O", 0.9888, 0.1469, 0.9734], ["Al", 0.0942, 0.0851, 0.0556], ["La", 0.8906, 0.5526, 0.1402], ["Al", 0.0633, 0.562, 0.5292], ["La", 0.841, 0.3718, 0.6234], ["O", 0.9604, 0.3277, 0.7997], ["O", 0.3548, 0.5004, 0.6973], ["O", 0.2496, 0.8825, 0.6068], ["O", 0.8361, 0.5071, 0.7952], ["O", 0.6417, 0.7969, 0.9012], ["O", 0.6323, 0.314, 0.5999], ["O", 0.7754, 0.6642, 0.0387], ["O", 0.0144, 0.5252, 0.962], ["O", 0.0191, 0.2634, 0.5865], ["Al", 0.3826, 0.8356, 0.5519], ["Al", 0.4498, 0.584, 0.6174], ["Al", 0.4722, 0.0055, 0.1314], ["La", 0.2038, 0.8897, 0.8251], ["O", 0.0972, 0.8869, 0.3547], ["O", 0.809, 0.6754, 0.3449], ["O", 0.8516, 0.1491, 0.4371], ["O", 0.5684, 0.629, 0.6922], ["O", 0.5796, 0.3326, 0.3514], ["O", 0.2234, 0.7084, 0.2496], ["Al", 0.0762, 0.282, 0.7271], ["Al", 0.2592, 0.414, 0.6147], ["O", 0.5636, 0.1521, 0.771], ["O", 0.7267, 0.4765, 0.4745], ["Al", 0.9404, 0.1402, 0.5588], ["La", 0.2956, 0.2859, 0.1137], ["La", 0.8821, 0.026, 0.8397], ["La", 0.6707, 0.1093, 0.6061], ["O", 0.3988, 0.1201, 0.202], ["O", 0.3773, 0.8926, 0.1134], ["O", 0.8486, 0.8683, 0.5114], ["O", 0.2078, 0.0511, 0.9677]]}, "run_times": ["r²SCAN and HSE06 on the channel's crystal in our DFT code (8 atoms): 26 s on 16 vCPUs (Intel Xeon).", "melt, quench and vibrations of the glass with PET-MAD, 6 runs (105 atoms): 854 to 948 s each on 4 vCPUs (Intel Xeon).", "r²SCAN relaxation of the glass in our DFT code, 6 runs (105 atoms): 147 to 746 s each on 16 vCPUs (AMD EPYC, Intel Xeon).", "levels of the glass in our DFT code, once with HSE06 and twice with dielectric-dependent PBE0, 6 runs (105 atoms): 318 to 396 s each on 16 vCPUs (AMD EPYC, Intel Xeon).", "melt and quench of the insulator on the channel with PET-MAD, 10 runs (219 atoms): 588 to 718 s each on 16 vCPUs (Intel Xeon).", "r²SCAN relaxation of the stack in our DFT code, 10 runs (219 atoms): 97 to 202 s each on 16 vCPUs (AMD EPYC, Intel Xeon)."]}